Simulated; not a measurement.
{"formula": "La4Pd3Al", "space_group": "Pmm2", "property": "plasma frequency and Fermi velocity", "method": {"name": "r²SCAN", "program": "The DFT code and BoltzTraP2 26.3.1", "known_error": "In our tests on 28 metals, its plasma frequencies missed the measured ones by 13% in the median and were mostly too high, most of all in the magnets Fe and FeSn, at 1.7 and 2.6 times the measured."}, "notes": ["BoltzTraP2 interpolated the bands from 441 irreducible k-points. The sums over the Fermi surface are at 300 K, without spin–orbit coupling. The plasma frequency is Drude's, unscreened. All electrons are taken to have one mean free path λ, which isn't calculated. Correlations that make electrons heavier are left out."], "structure": {"cell": {"a": 4.026, "b": 4.588, "c": 11.524}, "sites": [["La", "1a", 0, 0, 0], ["La", "1b", 0, 0.5, 0.2907], ["La", "1c", 0.5, 0, 0.5141], ["La", "1d", 0.5, 0.5, 0.7727], ["Pd", "1a", 0, 0, 0.7245], ["Pd", "1b", 0, 0.5, 0.5576], ["Pd", "1c", 0.5, 0, 0.215], ["Al", "1d", 0.5, 0.5, 0.0765]], "relaxed_in": "r²SCAN", "starting_structure": "a calculated one from the Alexandria database"}, "values": {"plasma_frequency_eV": 2.86, "rms_fermi_velocity_1e5_m_per_s": 3.24, "resistivity_times_mean_free_path_1e-16_ohm_m2": 21.3, "lowest_plasma_frequency_eV": 2.02, "highest_plasma_frequency_eV": 3.2, "resistivity_times_mean_free_path_along_best_axis_1e-16_ohm_m2": 17.1, "resistivity_times_mean_free_path_along_worst_axis_1e-16_ohm_m2": 38.0}, "ground_state": {"method": "r²SCAN", "program": "dft", "energy_above_hull_meV_per_atom": 46, "magnetic_order": "none"}, "notes_on_the_results": {"notes": ["The plasma frequency is 3.20 eV along b, 3.19 along a and 2.02 along c, with a root mean square of 2.86. On their own k-mesh, these sums have 0.79 states per eV and atom at the Fermi level.", "The resistivity times λ is 17.1 × 10⁻¹⁶ Ω m² along b, 17.8 along a and 38.0 along c, with a harmonic mean of 21.3."]}, "run_times": {"this_property": ["r²SCAN single point with band energies (8 atoms, 200 k-points, bands at 72 k-points): 39 s on 4 vCPUs (AMD EPYC).", "r²SCAN single point with band energies, 4 runs (8 atoms, 200 k-points): from 27 s (bands at 180 k-points) to 39 s (bands at 320 k-points) on 16 vCPUs (AMD EPYC), summing to 2.1 min.", "BoltzTraP2, band interpolation and Boltzmann transport, 3 runs (8 atoms): from 3 s (7 bands, 72 irreducible k-points) to 5 s (8 bands, 441 irreducible k-points) on 4 vCPUs (AMD EPYC), summing to 12 s.", "Together these used 37 vCPU-minutes."]}}